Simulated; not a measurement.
{"case": "Hf in place of Si at the interface of SiO₂ on Si(001), abrupt model", "method": "The results below are calculated by density functional theory, and not measured. Each follows the name of its functional. The learned potential PET-MAD relaxed 278 starting structures. From its lowest, undistorted sites and displacements of the best, r²SCAN in our DFT code (PAW, 500 eV, Gaussian smearing of 0.1 eV) relaxed 29 to 0.02 eV/Å on a shifted 3×3 k-mesh, and gave the listed sites' values on 6×6. The slab has a dipole correction. Its two ends are held, at the distance that PET-MAD's relaxation or else the clean cell gave, unless r²SCAN's stress across it was over 0.3 GPa and so reset that. HSE06, also in our DFT code, ran on the whole cell at r²SCAN's structures. Its value is its difference from r²SCAN on 3×3, added to r²SCAN's. Taking that on 2×2 instead moves the energies and shifts that are given by up to 0.01 eV. For the lower density, only each region's lowest site, and any undistorted rival of a distorted one, were relaxed again by r²SCAN in a wider cell, with spin where they had it and values on 2×2. The meshes leave a change of under about 0.03 eV between the densities unresolved. A site has spin only where a moment is given. Nothing has spin–orbit coupling.", "check_against_measurements": "This method failed its check against measurements: at Si/SiO₂, r²SCAN missed six segregation energies from silicon's interior by 0.46 eV (root mean square), binding all five donors and acceptors 0.4 to 0.5 eV too weakly, and HSE06 did no better. Four energies that involve the oxide's interior put the dopant 2.5 to 4.6 eV too high there, and five potential steps missed measured changes in the band offset, mostly at unknown densities of dopant, by 1.06 eV, against 0.64 eV for guessing no change. No measurement tested the offsets themselves, which site is lowest, or any interface but SiO₂ on Si and on SiC.", "numerical_checks": "In 13 cases at insulators, r²SCAN single points in VASP came within 0.06 eV of our DFT code's for one segregation energy each and any shift, and a finer k-mesh moved those by up to 0.03 eV. A longer search found one lower site for that energy, of N by 0.18 eV, and a form of Se in Si that only a dense sheet can take.", "limits": "This is one ordered interface at 0 K, with one dopant atom in each cell. It has no steps, dislocations, vacancies, clusters or second phases, which can dominate a real sample, and nothing tests whether so much of the dopant would dissolve.", "interface": "Calculated figures here are r²SCAN's, unless another method is named. The slab has 29 Å of Si(001), at r²SCAN's lattice constant (a = 5.444 Å), under 15 Å of SiO₂. The oxide is one small network of SiO₄ tetrahedra, of about 2.2 g/cm³ on average, which stands in for the glass but repeats with the cell. The middle of its widest cage is about 2.9 Å from the nearest atom. No bond dangles, and hydrogen closes both outer faces. The cell has four Si atoms that bond both to O and to the semiconductor, with which they are counted. They lie in one plane, and each has two O neighbours. Two O atoms each bridge two of them. It is from 288 networks that were annealed by switching bonds under a model of springs. Of the denser ones with this bonding, the learned potential PET-MAD picked and annealed four of low energy, and r²SCAN's energies chose among those. A real interface has many local structures, and this is only one. It was relaxed in r²SCAN with its top free, and its outer atoms at both ends are held from then on. Two dozen coolings of 3 ps with PET-MAD, which began at 700 to 1900 K, reached no lower structure (by more than 0.015 eV, once r²SCAN had relaxed the nearest).", "definitions": "The segregation energy is that of the cell with Hf on the lowest site found at the interface, less that with it on the lowest found in one side's interior, both in place of Si. It is negative where the dopant prefers the interface, which reaches from about 3.9 Å under the boundary to 4.3 Å over it. The boundary is the height at which Si, below, meets SiO₂. The energies in sites count from that lowest site at the interface. Every cell is neutral and has one dopant, so in an interior too the dopants form a sheet. Its carriers can pass to the other side, 1 to 2 nm away, so that reference isn't a bulk crystal's at a set Fermi level. The shift, or potential step, is the rise that the dopant gives to the bands of SiO₂ against those of Si, from the electrostatic potential at each side's deep atoms. Hf was also tried in place of O or as an interstitial, with DFT only where the potential put that near the lowest. Sites that replace different atoms are compared at the chemical potentials that the crystals Si and SiO₂ set, which is the oxygen-poor limit, with silica or germania in the quartz form.", "warnings": ["Some of these results are doubtful; see the notes after them."], "dopant_density_in_1e14_per_cm2": 1.69, "segregation_energy_eV": {"from the interior of Si": {"r2SCAN": -3.91, "HSE06": -4.07}, "from the interior of SiO₂": {"r2SCAN": null, "HSE06": null}}, "potential_step_eV": {"r2SCAN": -0.37, "HSE06": -0.38}, "lowest_site_at_the_interface": {"relaxed_in": "r2SCAN", "place": "the interface", "sort": "in place of Si", "height_over_the_boundary_A": 2.0, "neighbours": "5 O at 1.91 to 2.61 Å", "replaces_atom": 99, "largest_move_of_another_atom_A": 0.8}, "partition_energy_eV": {"inside SiO₂ less inside Si": {"r2SCAN": null, "HSE06": null}}, "at_a_lower_density_in_r2SCAN": {"dopant_density_in_1e14_per_cm2": 0.42, "segregation_energy_eV": {"from the interior of Si": -3.85, "from the interior of SiO₂": null}, "potential_step_eV": -0.09, "neighbours_at_the_interface": "5 O at 1.91 to 2.45 Å"}, "sites": [{"relaxed_in": "r2SCAN", "place": "the interior of Si", "sort": "in place of Si", "height_over_the_boundary_A": -12.7, "neighbours": "4 Si at 2.58 Å", "replaces_atom": 40, "counts_as_the_interface": false, "energy_eV": {"r2SCAN": 3.91, "HSE06": 4.07}}, {"relaxed_in": "r2SCAN", "place": "the interior of Si", "sort": "in place of Si", "height_over_the_boundary_A": -12.2, "neighbours": "6 Si at 2.51 to 3.16 Å", "replaces_atom": 40, "moved_off_that_site_A": 0.9, "counts_as_the_interface": false, "energy_eV": {"r2SCAN": 4.0}, "raises_the_upper_ends_levels_against_the_lowers_by_eV": {"r2SCAN": -0.33}}, {"relaxed_in": "r2SCAN", "place": "the sixth atomic layer of Si", "sort": "in place of Si", "height_over_the_boundary_A": -7.2, "neighbours": "4 Si at 2.58 to 2.59 Å", "replaces_atom": 21, "counts_as_the_interface": false, "energy_eV": {"r2SCAN": 3.88}}, {"relaxed_in": "r2SCAN", "place": "the third atomic layer of Si", "sort": "in place of Si", "height_over_the_boundary_A": -3.2, "neighbours": "4 Si at 2.57 to 2.61 Å", "replaces_atom": 11, "counts_as_the_interface": true, "energy_eV": {"r2SCAN": 3.85}, "potential_step_eV": {"r2SCAN": 0.04}}, {"relaxed_in": "r2SCAN", "place": "the first atomic layer of Si", "sort": "in place of Si", "height_over_the_boundary_A": -0.2, "neighbours": "2 O at 1.88 to 1.93 Å and 2 Si at 2.63 to 2.64 Å", "replaces_atom": 2, "counts_as_the_interface": true, "energy_eV": {"r2SCAN": 1.03}, "potential_step_eV": {"r2SCAN": -0.2}}, {"relaxed_in": "r2SCAN", "place": "the interface", "sort": "in place of Si", "height_over_the_boundary_A": 1.9, "neighbours": "4 O at 1.88 to 1.96 Å", "replaces_atom": 114, "counts_as_the_interface": true, "energy_eV": {"r2SCAN": 0.33}, "potential_step_eV": {"r2SCAN": -0.23}}, {"relaxed_in": "r2SCAN", "place": "the interface", "sort": "in place of Si", "height_over_the_boundary_A": 2.0, "neighbours": "5 O at 1.91 to 2.61 Å", "replaces_atom": 99, "largest_move_of_another_atom_A": 0.8, "counts_as_the_interface": true, "energy_eV": {"r2SCAN": 0.0, "HSE06": 0.0}, "potential_step_eV": {"r2SCAN": -0.37, "HSE06": -0.38}}, {"relaxed_in": "r2SCAN", "place": "the interface", "sort": "in place of Si", "height_over_the_boundary_A": 3.5, "neighbours": "4 O at 1.91 to 1.96 Å", "replaces_atom": 105, "counts_as_the_interface": true, "energy_eV": {"r2SCAN": 0.17}, "potential_step_eV": {"r2SCAN": 0.11}}, {"relaxed_in": "r2SCAN", "place": "the interface", "sort": "in place of Si", "height_over_the_boundary_A": 3.8, "neighbours": "4 O at 1.91 to 1.94 Å", "replaces_atom": 116, "largest_move_of_another_atom_A": 0.9, "counts_as_the_interface": true, "energy_eV": {"r2SCAN": 0.28}, "potential_step_eV": {"r2SCAN": -0.01}}, {"relaxed_in": "r2SCAN", "place": "the interior of SiO₂", "sort": "in place of Si", "height_over_the_boundary_A": 9.0, "neighbours": "4 O at 1.92 to 1.96 Å", "replaces_atom": 107, "counts_as_the_interface": false, "energy_eV": {"r2SCAN": 0.28}, "raises_the_upper_ends_levels_against_the_lowers_by_eV": {"r2SCAN": 0.14}}, {"relaxed_in": "r2SCAN", "place": "the interior of SiO₂", "sort": "in place of Si", "height_over_the_boundary_A": 9.0, "neighbours": "5 O at 1.92 to 2.60 Å", "replaces_atom": 108, "largest_move_of_another_atom_A": 1.0, "counts_as_the_interface": false, "energy_eV": {"r2SCAN": 0.23, "HSE06": 0.27}, "raises_the_upper_ends_levels_against_the_lowers_by_eV": {"r2SCAN": 0.23}}], "change_in_an_electrons_potential_energy": {"about": "In r²SCAN, with the dopant on that lowest site: the median over the other atoms in slices of 4 Å, against the deep atoms of Si.", "height_over_the_boundary_A": [-29, -26, -22, -18, -14, -10, -6, -2, 3, 7, 10, 14], "eV": [0.0, 0.0, 0.0, 0.0, 0.0, 0.0, 0.0, -0.01, -0.17, -0.31, -0.39, -0.38]}, "why_null": ["For r²SCAN's segregation energy from SiO₂, HSE06's segregation energy from SiO₂, r²SCAN's partition energy, HSE06's partition energy and the lower density's energy from SiO₂: such values for the interior of SiO₂ missed measurements by 2.5 eV or more, so the calculated energies in the oxide are given only in sites."], "structures": {"about": "Cartesian positions in Å, both relaxed in r²SCAN. The doped one has the lowest site at the interface, and began from PET-MAD's relaxed structure. Atoms count from 1.", "cell": [[7.6995, 0.0, 0.0], [0.0, 7.6995, 0.0], [0.0, 0.0, 59.0747]], "boundary_z": 36.48, "held_atoms": [81, 82, 83, 84, 85, 86, 87, 88, 89, 90, 91, 92, 93, 94, 95, 96, 103, 106, 109, 113, 117, 118, 119, 120, 122, 126, 132, 148, 150, 155], "clean": ["Si 3.843 2.349 35.931", "Si 3.910 5.507 36.017", "Si 7.666 1.525 35.892", "Si 0.000 6.081 36.007", "Si 5.747 1.912 34.605", "Si 5.798 5.778 34.652", "Si 1.916 1.953 34.639", "Si 1.952 5.795 34.719", "Si 5.817 3.858 33.279", "Si 5.726 7.686 33.264", "Si 1.970 0.003 33.310", "Si 1.887 3.890 33.304", "Si 3.845 3.860 31.965", "Si 3.836 7.684 31.887", "Si 0.009 0.011 31.967", "Si 0.009 3.881 31.897", "Si 3.846 1.942 30.580", "Si 3.842 5.756 30.556", "Si 0.011 1.927 30.582", "Si 0.001 5.809 30.562", "Si 5.778 1.935 29.223", "Si 5.774 5.785 29.205", "Si 1.927 1.933 29.210", "Si 1.921 5.780 29.196", "Si 5.781 3.855 27.851", "Si 5.770 0.014 27.851", "Si 1.930 0.010 27.845", "Si 1.918 3.853 27.842", "Si 3.852 3.856 26.491", "Si 3.852 0.011 26.482", "Si 7.698 0.009 26.491", "Si 7.697 3.853 26.480", "Si 3.851 1.935 25.123", "Si 3.852 5.781 25.127", "Si 7.698 1.928 25.121", "Si 7.698 5.783 25.127", "Si 5.774 1.931 23.760", "Si 5.775 5.781 23.764", "Si 1.925 1.932 23.763", "Si 1.925 5.781 23.766", "Si 5.775 3.856 22.401", "Si 5.774 0.005 22.401", "Si 1.926 0.005 22.403", "Si 1.924 3.857 22.403", "Si 3.849 3.856 21.041", "Si 3.849 0.005 21.039", "Si 0.000 0.005 21.041", "Si 0.000 3.856 21.040", "Si 3.850 1.930 19.680", "Si 3.849 5.779 19.678", "Si 0.000 1.930 19.680", "Si 0.000 5.780 19.679", "Si 5.775 1.929 18.319", "Si 5.775 5.779 18.318", "Si 1.925 1.929 18.318", "Si 1.925 5.779 18.317", "Si 5.775 3.854 16.957", "Si 5.775 0.004 16.957", "Si 1.925 0.004 16.957", "Si 1.925 3.854 16.956", "Si 3.850 3.853 15.596", "Si 3.850 0.003 15.595", "Si 0.000 0.003 15.596", "Si 0.000 3.853 15.595", "Si 3.850 1.928 14.234", "Si 3.850 5.777 14.235", "Si 0.000 1.928 14.234", "Si 0.000 5.778 14.234", "Si 5.775 1.927 12.873", "Si 5.775 5.777 12.874", "Si 1.925 1.927 12.873", "Si 1.925 5.777 12.874", "Si 5.775 3.852 11.513", "Si 5.775 0.002 11.513", "Si 1.925 0.002 11.513", "Si 1.925 3.852 11.513", "Si 3.850 3.850 10.153", "Si 3.850 0.000 10.153", "Si 7.700 0.000 10.153", "Si 7.700 3.850 10.153", "Si 3.850 1.925 8.796", "Si 3.850 5.775 8.796", "Si 0.000 1.925 8.796", "Si 0.000 5.775 8.796", "Si 5.775 1.925 7.435", "Si 5.775 5.775 7.435", "Si 1.925 1.925 7.435", "Si 1.925 5.775 7.435", "H 5.775 0.771 6.500", "H 5.775 3.079 6.500", "H 5.775 6.929 6.500", "H 5.775 4.621 6.500", "H 1.925 3.079 6.500", "H 1.925 0.771 6.500", "H 1.925 4.621 6.500", "H 1.925 6.929 6.500", "Si 2.503 0.457 43.244", "Si 2.191 3.413 42.902", "Si 4.037 0.150 38.207", "Si 5.508 4.362 40.157", "Si 4.369 4.125 49.252", "Si 5.080 4.545 43.106", "Si 2.013 3.015 51.055", "Si 2.470 4.147 39.978", "Si 6.377 7.444 40.085", "Si 1.561 7.623 50.669", "Si 7.018 1.248 45.543", "Si 1.193 6.640 45.684", "Si 6.255 0.644 50.595", "Si 7.571 4.039 44.654", "Si 5.582 0.017 43.004", "Si 5.006 1.425 47.889", "Si 6.701 3.592 51.201", "Si 0.070 3.739 38.158", "Si 3.050 6.673 48.126", "Si 1.749 7.223 40.291", "H 6.533 4.315 52.465", "H 2.274 3.100 52.499", "H 2.160 6.969 51.837", "H 5.153 7.504 51.079", "O 2.300 6.230 46.774", "O 3.147 3.852 50.273", "O 1.985 6.841 49.324", "O 1.953 0.068 41.785", "O 5.694 1.403 46.439", "O 6.261 2.039 51.434", "O 0.322 0.186 46.231", "O 2.261 3.235 41.296", "O 6.003 3.924 44.262", "O 5.458 6.111 43.092", "O 6.636 3.599 39.301", "O 7.649 7.562 50.820", "O 7.560 2.498 37.176", "O 2.856 0.152 39.306", "O 0.103 2.668 45.480", "O 6.081 0.992 49.020", "O 3.902 3.915 36.449", "O 7.693 7.671 36.447", "O 3.782 0.385 47.885", "O 0.258 7.572 39.765", "O 0.201 5.372 45.500", "O 6.602 0.662 44.080", "O 5.896 5.915 40.153", "O 3.508 4.247 43.390", "O 1.961 5.629 40.343", "O 6.090 0.429 41.524", "O 5.486 3.861 41.692", "O 0.554 3.650 50.724", "O 3.995 6.453 37.362", "O 2.066 1.465 50.578", "O 1.931 7.089 44.309", "O 3.784 1.404 37.243", "O 7.637 5.158 37.368", "O 4.124 5.525 48.493", "O 5.765 4.254 50.058", "O 0.829 4.162 43.343", "O 5.475 0.402 38.914", "O 4.458 2.914 48.187", "O 4.105 0.566 43.270", "O 1.557 3.595 38.774", "O 2.056 1.963 43.591", "O 4.027 4.136 39.540"], "doped": ["Si 3.908 2.314 35.435", "Si 4.045 5.471 35.487", "Si 7.816 1.588 35.501", "Si 0.222 6.142 35.532", "Si 5.880 1.911 34.199", "Si 5.981 5.779 34.207", "Si 2.001 1.963 34.132", "Si 2.110 5.848 34.178", "Si 5.954 3.852 32.836", "Si 5.879 7.697 32.823", "Si 2.085 0.039 32.781", "Si 2.001 3.911 32.811", "Si 3.980 3.874 31.503", "Si 3.989 7.715 31.420", "Si 0.119 0.021 31.465", "Si 0.117 3.881 31.414", "Si 3.977 1.964 30.101", "Si 3.965 5.775 30.093", "Si 0.119 1.938 30.086", "Si 0.101 5.811 30.077", "Si 5.890 1.952 28.725", "Si 5.877 5.796 28.716", "Si 2.047 1.943 28.732", "Si 2.035 5.789 28.729", "Si 5.880 3.870 27.356", "Si 5.868 0.025 27.361", "Si 2.034 0.017 27.367", "Si 2.025 3.865 27.364", "Si 3.946 3.867 25.999", "Si 3.946 0.019 25.993", "Si 7.799 0.018 26.007", "Si 7.800 3.866 25.995", "Si 3.935 1.943 24.632", "Si 3.938 5.791 24.634", "Si 7.788 1.939 24.636", "Si 7.789 5.794 24.638", "Si 5.859 1.939 23.272", "Si 5.861 5.789 23.273", "Si 2.008 1.940 23.269", "Si 2.009 5.791 23.271", "Si 5.850 3.864 21.909", "Si 5.848 0.014 21.908", "Si 1.999 0.014 21.906", "Si 1.997 3.865 21.907", "Si 3.920 3.862 20.546", "Si 3.921 0.012 20.543", "Si 0.070 0.012 20.544", "Si 0.070 3.862 20.543", "Si 3.910 1.937 19.181", "Si 3.910 5.786 19.180", "Si 0.060 1.936 19.180", "Si 0.059 5.786 19.180", "Si 5.831 1.935 17.817", "Si 5.831 5.784 17.816", "Si 1.982 1.934 17.817", "Si 1.981 5.784 17.817", "Si 5.820 3.859 16.453", "Si 5.820 0.009 16.453", "Si 1.971 0.009 16.453", "Si 1.971 3.858 16.453", "Si 3.892 3.857 15.089", "Si 3.892 0.007 15.089", "Si 0.042 0.007 15.090", "Si 0.042 3.856 15.089", "Si 3.881 1.931 13.726", "Si 3.881 5.781 13.726", "Si 0.032 1.931 13.726", "Si 0.032 5.781 13.726", "Si 5.803 1.929 12.363", "Si 5.803 5.779 12.363", "Si 1.953 1.929 12.362", "Si 1.953 5.779 12.362", "Si 5.792 3.853 11.000", "Si 5.792 0.003 11.000", "Si 1.942 0.003 11.000", "Si 1.942 3.853 11.000", "Si 3.864 3.851 9.637", "Si 3.864 0.001 9.638", "Si 7.714 0.001 9.638", "Si 7.714 3.851 9.637", "Si 3.850 1.925 8.277", "Si 3.850 5.775 8.277", "Si 0.000 1.925 8.277", "Si 0.000 5.775 8.277", "Si 5.775 1.925 6.916", "Si 5.775 5.775 6.916", "Si 1.925 1.925 6.916", "Si 1.925 5.775 6.916", "H 5.775 0.771 5.981", "H 5.775 3.079 5.981", "H 5.775 6.929 5.981", "H 5.775 4.621 5.981", "H 1.925 3.079 5.981", "H 1.925 0.771 5.981", "H 1.925 4.621 5.981", "H 1.925 6.929 5.981", "Si 2.570 0.126 43.224", "Si 2.724 3.143 42.778", "Hf 4.127 0.105 38.099", "Si 5.431 4.497 39.644", "Si 4.367 4.112 49.250", "Si 5.641 4.314 42.669", "Si 2.013 3.015 51.055", "Si 2.465 4.013 39.931", "Si 6.334 7.453 40.028", "Si 1.561 7.623 50.669", "Si 6.958 1.046 45.510", "Si 1.080 6.406 45.691", "Si 6.255 0.644 50.595", "Si 7.956 3.681 44.487", "Si 5.644 -0.339 42.950", "Si 4.998 1.408 47.873", "Si 6.701 3.592 51.201", "Si 0.168 3.857 37.752", "Si 3.037 6.643 48.096", "Si 1.694 7.008 40.391", "H 6.533 4.315 52.465", "H 2.274 3.100 52.499", "H 2.160 6.969 51.837", "H 5.153 7.504 51.079", "O 2.210 6.145 46.806", "O 3.147 3.852 50.273", "O 2.012 6.862 49.321", "O 1.733 -0.032 41.858", "O 5.740 1.508 46.451", "O 6.261 2.039 51.434", "O 0.023 -0.189 46.225", "O 2.431 2.984 41.187", "O 6.598 3.461 43.631", "O 6.130 5.826 42.957", "O 6.469 3.998 38.541", "O 7.649 7.562 50.820", "O 7.822 2.554 36.813", "O 2.638 0.083 39.353", "O 0.303 2.288 45.328", "O 6.056 0.966 49.017", "O 3.957 3.886 35.878", "O 7.856 7.719 36.031", "O 3.803 0.329 47.775", "O 0.164 7.007 39.867", "O 0.285 5.012 45.415", "O 6.355 0.526 44.097", "O 5.358 6.145 39.685", "O 4.093 3.985 43.011", "O 2.186 5.478 40.539", "O 6.029 0.306 41.516", "O 5.900 3.980 41.105", "O 0.554 3.650 50.724", "O 4.132 6.276 36.897", "O 2.066 1.465 50.578", "O 1.772 7.039 44.374", "O 3.773 1.482 36.820", "O 8.064 5.208 36.876", "O 4.116 5.499 48.470", "O 5.765 4.254 50.058", "O 1.506 3.912 43.490", "O 5.801 0.782 38.924", "O 4.420 2.876 48.212", "O 4.052 -0.476 43.111", "O 1.378 3.657 38.805", "O 2.786 1.702 43.497", "O 3.951 3.969 39.285"]}, "notes_on_the_results": {"warnings": ["Inside SiO₂, the lowest site is a distorted one only at the higher density, and the lower density's values take an undistorted one."]}, "run_times": ["r²SCAN relaxation in our DFT code, 50 runs (162 to 163 atoms): 82 to 555 s each on 16 vCPUs (AMD EPYC, Intel Xeon).", "search of the dopant's sites with the learned potential PET-MAD (162 atoms): 903 s on 16 vCPUs (AMD EPYC).", "r²SCAN single point in our DFT code, 21 runs (2 to 162 atoms): 4 to 270 s each on 16 vCPUs (AMD EPYC).", "HSE06 single point in our DFT code, 4 runs (162 atoms): 133 to 182 s each on 32 vCPUs (AMD EPYC).", "HSE06 single point in our DFT code, 4 runs (162 atoms): 93 to 139 s each on 16 vCPUs (AMD EPYC).", "r²SCAN relaxation in our DFT code, 6 runs (648 atoms): 198 to 2,293 s each on 60 vCPUs (Intel Xeon).", "r²SCAN single point in our DFT code, 6 runs (648 atoms): 123 to 452 s each on 32 vCPUs (AMD EPYC).", "r²SCAN band edges of a bulk crystal in our DFT code, 2 runs (2 atoms): 4 to 5 s each on 16 vCPUs (AMD EPYC).", "HSE06 band edges of a bulk crystal in our DFT code (2 atoms): 6 s on 16 vCPUs (AMD EPYC)."]}